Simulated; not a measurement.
{"subject": "a clean grain boundary", "material": "Os (hcp)", "boundary": "(10-11)[1-210] symmetric tilt boundary", "method": "Plane-wave PAW DFT in our DFT code, at 0 K, without vibrations or spin–orbit coupling. The cell is a periodic bicrystal of 24 atoms, with two equivalent boundaries about 13 Å apart. r²SCAN relaxed its atoms (to 0.01 eV/Å, from a shaken start in place of the program's test for saddles) and its third vector, with the other two held at r²SCAN's bulk lattice. The boundary's energy is the bicrystal's excess over the perfect crystal, on the same k-points in the plane. The work of separation is the energy to part one boundary into two faces in the same repeat, so it has no plastic work and no larger reconstruction. The faces are as the cut leaves them, and may keep part of the boundary. r²SCAN relaxed the faces on a coarser mesh, and their energy is on the bicrystal's. The values in PBEsol and RPBE are single points on r²SCAN's structures, scaled evenly to each method's own bulk volume. The bicrystal's mesh has 250 k-points, a Gaussian smearing of 0.15 eV is extrapolated to none, and the smooth cutoff's middle is 540 eV in r²SCAN, 450 eV in PBEsol and 450 eV in RPBE. The search for lower electronic states was on for these energies.", "search": "Potentials only proposed the structures. 1,428 trials, many with annealing, varied the grains' slide and the boundary's number of atoms, in repeats of up to 5 coincidence cells. Most ran on the learned potential NEP89, and the learned potential PET-MAD ranked the best. The first two searches, which were independent, ended on the same energy. No other form came close on the potential, and r²SCAN relaxed this one. The cut is the weakest that the potential found among 12 flat and wavy ones.", "lab_check": "This sort missed its lab check, of clean boundaries in metals. The median of three of our higher-energy boundaries stood for a polycrystal. The energies were measured hot, and ours are at 0 K. Works of separation are unchecked.", "our_tests": "These are of samples from all our crystals. Of 62 boundaries searched again, about three times as long and from other seeds, 4 fell by 3 to 5% in energy and no other by over 1%. In 30, grains 1.7 times as thick changed the energy by 1.3% on average (at most 6.5%), and the excess volume by 0.03 Å (10% of its mean). Relaxing 13 again, with no symmetry and the program's own tolerances and test for saddles, left 12 within 0.5%, while one grain of the other transformed. On six, VASP's r²SCAN was within 3% of our DFT code's in the work of separation, and in the energy within 4%, or 0.003 J/m² for a twin of 0.02.", "geometry": {"relation": "The upper grain is the lower one turned by 180° about the boundary's normal.", "disorientation_deg": 57, "lower_grain's_directions": {"x": "[1-210]", "y": "[10-1-2]"}, "r²SCAN_lattice_constants_A": [2.738, 2.738, 4.318], "in_series": ["symmetric tilt about [1-210], at 123° (the tilt angle, which is 0° on (0001))", "twins by 180° about the boundary's normal"]}, "boundary_energy_J_m2": {"r²SCAN": 0.77, "PBEsol": 0.789, "RPBE": 0.704}, "work_of_separation_J_m2": {"r²SCAN": 6.7, "PBEsol": 7.01, "RPBE": 5.8}, "agreement": "The methods agree on the sign of the boundary's energy, and span 11% of r²SCAN's value. The methods agree on the sign of the work of separation, and span 18% of r²SCAN's value.", "r²SCAN_plain_faces": {"about": "r²SCAN relaxed the perfect crystal's slab, 14 Å thick or more and in its smallest repeat, at the flat cut on this plane that the potential found weakest. Where the grains' planes differ, it's the mean of their two slabs. The work to those faces is the work of that cleaving less the boundary's energy.", "work_of_cleaving_the_perfect_crystal_J_m2": 7.46, "work_of_separation_to_those_faces_J_m2": 6.69}, "r²SCAN_form": {"about": "A bond joins atoms within 3.28 Å. An atom is disturbed if its nearest shells, of twelve or more atoms, lie, as a root mean square, over a tenth of the shortest bond from their places in either grain. A hole's radius is the distance from its middle to the nearest nucleus. Counts are for one boundary.", "excess_volume_A3_per_A2": 0.06, "repeat_in_coincidence_cells": 1, "repeat's_area_A2": 13.5, "the_boundary's_plane_is": "a mirror", "disturbed_atoms_per_nm2": 14.8, "net_bonds_missing_per_nm2": 0.0, "bonds_cut_in_separation_per_nm2": 51.9, "shortest_distances_A": {"bicrystal": {"Os–Os": 2.56}, "bulk": {"Os–Os": 2.68}}, "roomiest_hole's_radius_A": {"bicrystal": 1.92, "bulk": 1.91}}, "r²SCAN_sites": {"about": "The 4 most disturbed of the boundary's unlike sites, and then the bulk's.", "columns": ["element", "height_over_the_boundary_A", "in_each_repeat", "bonds", "shortest_bond_A", "mean_bond_A", "voronoi_volume_A3", "bader_charge_e"], "rows": [["Os", 0.0, 1, 11, 2.56, 2.65, 13.5, 0.0], ["Os", 0.0, 1, 13, 2.65, 2.78, 14.7, 0.01], ["Os", 1.91, 2, 12, 2.64, 2.71, 14.1, -0.02], ["Os", 2.31, 2, 12, 2.56, 2.73, 14.3, 0.02], ["Os", "bulk", null, 12, 2.68, 2.71, 14.0, 0.0]]}, "r²SCAN_structure": {"about": "The relaxed bicrystal, in Cartesian Å. One boundary lies at z = 12.54, and the other at about 0.", "cell": [[2.738, 0.0, 0.0], [-1.369, 4.926, 0.0], [0.0, 0.0, 25.071]], "atoms": ["Os 1.37 0.14 0.00", "Os 1.37 2.80 0.00", "Os 0.00 1.36 1.91", "Os 0.00 3.97 2.31", "Os 1.37 2.45 4.03", "Os 0.00 0.18 4.35", "Os 0.00 3.60 6.09", "Os 1.37 1.33 6.45", "Os 1.37 4.75 8.19", "Os 0.00 2.47 8.51", "Os 1.37 0.96 10.22", "Os 1.37 3.57 10.63", "Os 0.00 4.78 12.54", "Os 0.00 2.13 12.54", "Os 1.37 3.57 14.45", "Os 1.37 0.96 14.85", "Os 0.00 2.47 16.56", "Os 1.37 4.75 16.88", "Os 1.37 1.33 18.62", "Os 0.00 3.60 18.98", "Os 0.00 0.18 20.72", "Os 1.37 2.45 21.04", "Os 0.00 3.97 22.76", "Os 0.00 1.36 23.16"]}, "run_times": ["search for the boundary's low forms, on the learned potential NEP89 (in LAMMPS) and the learned potential PET-MAD, 2 runs: 330 to 348 s each on 16 vCPUs (AMD EPYC).", "r²SCAN relaxation of the bulk, in our DFT code (2 atoms): 34 s on 16 vCPUs (AMD EPYC).", "r²SCAN relaxation of one form of the boundary, with single points of it and of the perfect crystal, in our DFT code (24 atoms): 435 s on 8 vCPUs (Intel Xeon).", "r²SCAN single points of the bicrystal and the perfect crystal, in our DFT code (24 atoms): 1,308 s on 8 vCPUs (AMD EPYC 9755).", "search for the weakest cut, on the learned potential PET-MAD (24 atoms): 23 s on 16 vCPUs (Intel Xeon).", "r²SCAN relaxation and single point of the cleaved cell, in our DFT code (24 atoms): 295 s on 16 vCPUs (AMD EPYC).", "PBEsol relaxation of the bulk, in our DFT code (2 atoms): 21 s on 16 vCPUs (AMD EPYC).", "PBEsol single points of the bicrystal and the perfect crystal, in our DFT code (12 atoms): 596 s on 8 vCPUs (Intel Xeon).", "PBEsol single point of the cleaved cell, in our DFT code (24 atoms): 113 s on 16 vCPUs (AMD EPYC).", "RPBE relaxation of the bulk, in our DFT code (2 atoms): 18 s on 16 vCPUs (AMD EPYC).", "RPBE single points of the bicrystal and the perfect crystal, in our DFT code (12 atoms): 355 s on 8 vCPUs (AMD EPYC).", "RPBE single point of the cleaved cell, in our DFT code (24 atoms): 167 s on 16 vCPUs (Intel Xeon).", "search for the perfect crystal's weakest flat cut, on the learned potential PET-MAD (14 atoms): 27 s on 8 vCPUs (AMD EPYC).", "r²SCAN relaxation and single point of the cleaved cell, in our DFT code (14 atoms): 563 s on 8 vCPUs (Intel Xeon)."]}